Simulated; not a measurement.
{"property": "adsorption energy", "adsorbate": "RuCp2", "adsorbate_name": "bis(cyclopentadienyl)ruthenium", "adsorbate_formula": "C10H10Ru", "surface": "dried amorphous SiO₂, with strained, exposed Si and 1.4 free OH per nm²", "series": ["Adsorption of compounds of Ru on dried amorphous SiO₂, with strained, exposed Si and 1.4 free OH per nm², changing the ligands", "Adsorption of the compounds MCp2 on dried amorphous SiO₂, with strained, exposed Si and 1.4 free OH per nm², changing the central atom M", "Adsorption of RuCp2 on amorphous SiO₂, changing how the surface is ended"], "definition": "The energy of the slab with one adsorbate, less those of the relaxed clean slab and the free adsorbate, so that a negative one means binding. It has no zero-point, thermal or spin–orbit term.", "method": "Plane-wave PAW DFT, with a dipole correction and Gaussian smearing of 0.01 eV, extrapolated to none. r²SCAN+rVV10 relaxed the slabs at a cutoff of 570 eV with the Γ point. rev-vdW-DF2, RPBE-D3, HSE06-D3 and ωB97M-V are self-consistent single points on those structures, at 510 eV (570 for ωB97M-V). D3 is the dftd3 library's, with zero damping for RPBE and Becke–Johnson damping for HSE06. The free adsorbate is in a box, at Γ, relaxed from a conformer that the learned potential OrbMol chose. The DFT code's cutoffs are the middle of a smooth edge, and its single points have its search for lower electronic states. The slab's runs have no spin, and that with the adsorbate was tested for a magnetic state.", "slab": "The slab was cut from a glass that the learned potential PET-MAD-S 1.6 quenched from the melt, and that r²SCAN+rVV10 relaxed to zero stress. Its lower part is held, and the cut bonds there are capped with H or OH. That potential chose which silanols to condense, and annealed the top, and r²SCAN+rVV10 then chose among several forms. Its cell has 58 O, 29 Si and 8 H, and one adsorbate on one side, which is 0.69 per nm².", "search": "The learned potential PET-MAD with D3 and another learned potential proposed poses from 240 starts and 48 further moves. DFT took a few steps in 14 trials, and went on to relax 3. The search was for the whole molecule, and didn't look for its reactions, whose products may lie much lower. A further search with PET-MAD, from 80 more starts, let the molecule's ligands slip on its metal, and DFT's trials include its best whole poses. Starts were put in contact, so a barrier may lie between the gas and a structure here.", "known_errors": "Against 14 measured energies of small molecules on hydroxylated silica, r²SCAN+rVV10 failed our check. It missed them by 0.51 eV on average (95% of their mean), mostly binding too strongly, and changes between like cases by 0.30 eV (326%). The other methods' errors in the energies were 83% in rev-vdW-DF2, 78% in RPBE-D3, 101% in HSE06-D3 and 93% in ωB97M-V. All but one of those cases set a powder against the best site of a small patch of glass, which has deep hollows and strained Si. They leave out additions across a Si–O bond, by a rule made after the first results. On quartz, the one crystal, r²SCAN+rVV10's error was 5%. None of those adsorbates had Ru. In 76 adsorptions of molecules on silicon and, less often, its oxide and nitride, mostly weak ones, the mean differences from our values corrected to CCSD(T) were 8% (0.05 eV) for r²SCAN+rVV10, 10% for rev-vdW-DF2, 12% for ωB97M-V, 15% for RPBE-D3 and 17% for HSE06-D3. In 70 random cases, two searches that were at least as thorough as this one differed by over 0.05 eV in five (by up to 1.2 eV, or about 50%), and in a sixth only one of them found a minimum with the molecule whole. So a lower structure is missed in a few per cent or more. In 25 cases, 1.3 to 2 times the area moved the energy by 0.02 eV on average (1%), and 0.19 at most. In 27 cases on nine crystalline faces, a slab half as thick again moved it by 0.01 eV on average (1%) and 0.08 at most, but on rutile TiO₂(110) the thickness moved it by up to 0.3 eV (12%). ", "notes": ["This is one patch of 1.5 nm² of one glass, whose sites differ from each other and from other patches'. It has strained small rings, and hollows about 5 Å deep. Its two silanols are a vicinal pair, with no hydrogen bond. One top Si is strongly flattened, and may be unusually reactive.", "The energies here count from a higher, metastable form."], "adsorption_energy_eV": {"r²SCAN+rVV10": -0.81, "rev-vdW-DF2": -0.7, "RPBE-D3": -0.75, "HSE06-D3": -0.87, "ωB97M-V": -0.87}, "agreement": "The 5 functionals agree on the sign. They span 0.17 eV, or 21% of r²SCAN+rVV10's value.", "log10_of_the_desorption_rate_per_s": {"about": "Only an estimate, which takes the binding energy for the barrier. Its prefactor of 1e16 per second is assumed, and could be off by two or three powers of ten. Each 0.1 eV of error in the energy is about another, and r²SCAN+rVV10 mostly binds too strongly, so the true rate is probably higher, and may lie outside the range. A reaction may come first.", "150 °C": {"r²SCAN+rVV10": 6, "range_over_the_functionals": [6, 8]}, "300 °C": {"r²SCAN+rVV10": 9, "range_over_the_functionals": [8, 10]}}, "in_r²SCAN+rVV10": {"geometry": {"about": "A bond here is a distance within 0.4 Å of the sum of two covalent radii, or 0.3 Å with H.", "binding": "No atom of it is within bonding distance of the surface, and it has no ordinary hydrogen bond.", "pair_that_comes_nearest_to_a_bond_ang": {"adsorbate Ru to surface H": 2.75}, "height_of_its_lowest_C_over_the_outermost_O_ang": -0.51, "its_most_changed_bonds_free_and_adsorbed_ang": {"Ru–C": [[2.178, 2.193], [2.178, 2.192], [2.178, 2.19], [2.178, 2.189]]}, "largest_move_in_the_slab_but_for_H_ang": {"O": 0.14}, "shortest_distance_to_its_periodic_images_ang": 6.49}, "parts_of_the_energy_eV": {"straining_the_slab": 0.04, "straining_the_adsorbate": 0.02, "between_its_periodic_images_without_the_slab": 0.0, "joining_the_two_in_those_shapes": -0.87}, "rVV10's_term_within_the_whole_eV": -0.47, "bader_charges_e": {"net_on_the_adsorbate's_atoms": 0.04}, "dipole_of_the_free_adsorbate_debye": 0.0, "shift_of_the_vacuum_level_on_adsorption_eV": -0.2, "structure": {"about": "In Å, from the slab's nearest atom, with z along the outward normal.", "cell_ang": [[12.048, 0.0, 0.0], [-0.184, 12.041, 0.0], [0.0, 0.0, 31.0]], "adsorbate": ["Ru 0.55 -2.36 1.31", "C -0.46 -2.92 3.16", "C -1.44 -2.63 2.16", "C -1.29 -1.26 1.78", "C -0.21 -0.71 2.54", "C 0.30 -1.73 3.39", "H -0.31 -3.87 3.65", "H -2.18 -3.32 1.78", "H -1.91 -0.74 1.07", "H 0.15 0.31 2.48", "H 1.12 -1.63 4.08", "C 1.01 -3.86 -0.18", "C 2.06 -3.85 0.79", "C 2.66 -2.55 0.76", "C 2.00 -1.77 -0.23", "C 0.97 -2.58 -0.81", "H 0.36 -4.70 -0.39", "H 2.34 -4.67 1.43", "H 3.49 -2.23 1.38", "H 2.23 -0.75 -0.50", "H 0.28 -2.29 -1.59"], "nearest_atoms_of_the_slab": ["H 0.00 0.00 0.00", "O -1.85 -2.78 -2.71", "O -1.62 -5.09 -1.92", "O 0.22 0.93 -0.16", "O -0.23 -1.23 -4.15", "O -3.24 -2.64 -0.79", "O 2.11 -2.45 -3.84", "Si -0.53 -5.66 -3.05", "O 0.49 -4.50 -3.56", "O -4.20 -0.22 -0.75", "O 0.41 -6.85 -2.49", "O 1.79 0.24 -3.35", "Si 1.38 -1.06 -4.28", "Si -1.59 -2.08 -4.12", "O -2.22 1.71 -0.91", "O 2.65 -6.87 -1.17", "Si 2.03 -4.08 -3.88", "Si -2.72 -3.86 -1.81", "O 3.01 -4.79 -2.79", "Si 1.38 -7.84 -1.63", "Si -3.77 1.30 -1.27", "Si -4.52 -1.73 -1.28", "Si -0.62 1.95 -1.09", "O 6.25 -2.80 -1.05", "O 5.04 -5.25 -1.17", "Si 1.21 1.78 -3.28"]}}, "orbital_levels_from_the_vacuum_eV": {"about": "A thin slab's edges differ from a thick crystal's, and may be those of either face. An empty level within 1.2 eV of the vacuum is left out.", "r²SCAN+rVV10": {"clean_slab_over_the_whole_zone": {"highest_filled": -8.0, "lowest_empty": -2.19}, "free_adsorbate": {"highest_filled": -4.82}, "with_the_adsorbate_on_the_mesh": {"highest_filled": -5.08, "lowest_empty": -1.99, "shares_of_those_on_the_adsorbate": [0.99, 0.06]}}, "HSE06": {"clean_slab_over_the_whole_zone": {"highest_filled": -8.93, "lowest_empty": -2.01}, "free_adsorbate": {"highest_filled": -5.63}, "with_the_adsorbate_on_the_mesh": {"highest_filled": -5.83, "lowest_empty": -1.79, "shares_of_those_on_the_adsorbate": [1.0, 0.08]}}}, "runs_below": "They are those on the slab with its adsorbate, and any that ran out of memory. The references' had like inputs, and are left out with their warnings. The first steps were stopped after six on purpose, which the DFT code can call a failure.", "run_times": ["relaxations with a learned potential, and not DFT (116 atoms): 51 s on one shared H100.", "search for poses with the learned potential PET-MAD-S 1.6.0 and D3, 2 runs (116 atoms): 1,553 to 1,682 s each on 16 vCPUs (AMD EPYC).", "r²SCAN+rVV10 first steps from several poses in the DFT code, 4 runs (116 atoms): 148 to 562 s each on 8 vCPUs (AMD EPYC).", "r²SCAN+rVV10 relaxation, 5 runs (116 atoms): 150 to 878 s each on 8 vCPUs (AMD EPYC, Intel Xeon).", "r²SCAN+rVV10 single point, 2 runs (116 atoms): 209 to 233 s each on 8 vCPUs (AMD EPYC, Intel Xeon).", "rev-vdW-DF2 and RPBE single points (116 atoms): 52 s on 8 vCPUs (AMD EPYC).", "HSE06 single point (116 atoms): 17 s on one H100.", "ωB97M-V single point (116 atoms): 22 s on one H200."]}